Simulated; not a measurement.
{"formula": "Sr10Mg5W3Mo2O30", "space_group": "I4/m", "property": "relaxed structure and formation energy", "method": {"name": "r²SCAN", "program": "dft", "known_error": "On oxides and halides in our tests, it missed measured formation enthalpies by 0.07 eV per atom and volumes by 1% on average. Its competing phases and elements may have used any of our builds. Put on one zero, their energies agreed within 0.13 meV per atom in nine of ten, but about one magnetic run in fifty ended in another state."}, "notes": ["A learned potential took the relaxation's first steps, and DFT finished it. No distortion of lower symmetry was looked for, except any that an order of spins or orbitals brings, so the crystal may be unstable against one.", "The values with spin–orbit coupling rest on a further run, with no atom moved. All the others leave it out.", "The hull is built from a list of measured and predicted phases of these elements, in the same method. Most of those were relaxed by a learned potential and then loosely by DFT, which in a few left the potential's cell as it was.", "In our tests the cohesive energies of 22 transition metals missed by 0.4 eV per atom on average, and a compound carries its elements' errors in proportion.", "A label such as Sr1 counts that element's sites, in the structure's order.", "The gap in r²SCAN is typically 20 to 30% too narrow, by our tests."], "caution": "Some of these results are doubtful; see the notes after them.", "values": {"formation_energy_eV_per_atom": -2.97, "energy_above_hull_meV_per_atom": 0, "cohesive_energy_eV_per_atom": 5.91, "band_gap_eV": 2.68, "density_g_per_cm3": 5.98, "volume_Å3_per_atom": 12.34, "magnetic_order": "none", "formation_energy_with_spin_orbit_eV_per_atom": -2.967, "band_gap_with_spin_orbit_eV": 2.67, "dimensions_of_bonding": 3, "is_polar": false, "nearest_neighbours_Å": {"Mo–O": 1.91, "W–O": 1.92, "Mg–O": 2.06, "Sr–O": 2.61}, "neighbours": {"Sr1, Sr2 and Sr3": "12 O at 2.61 to 3.01 Å [SrO₁₂ cuboctahedron]", "Mg1, Mg2 and Mg3": "6 O at 2.06 to 2.07 Å [MgO₆ octahedron]", "W1 and W2": "6 O at 1.92 Å [WO₆ octahedron]", "Mo": "6 O (4 at 1.91 and 2 at 1.92 Å) [MoO₆ octahedron]", "O1, O2 and O5": "1 W at 1.92 Å, 1 Mg at 2.06 to 2.07 Å and 4 Sr at 2.78 Å", "O3 and O4": "1 Mo at 1.92 Å, 1 Mg at 2.06 to 2.07 Å and 4 Sr at 2.78 Å", "O6 and O7": "1 W at 1.92 Å, 1 Mg at 2.06 Å and 4 Sr (2 at 2.61 to 2.62 and 2 at 3.01 Å)", "O8": "1 Mo at 1.91 Å, 1 Mg at 2.06 Å and 4 Sr (2 at 2.61, 1 at 2.99 and 1 at 3.00 Å)"}, "shortest_distances_of_other_pairs_Å": {"Sr–Mg": 3.41, "Sr–Mo": 3.42, "Sr–W": 3.42, "Sr–Sr": 3.94, "Mg–W": 3.94, "Mg–Mo": 3.94}, "lowest_mixture_of_other_formulas": [{"formula": "Sr2MgWO6", "space_group": "I4/m", "share_of_atoms": 0.5, "formation_energy_eV_per_atom": -3.019, "structure_is_from": "the Materials Project"}, {"formula": "Sr10Mg5WMo4O30", "space_group": "P-1", "share_of_atoms": 0.5, "formation_energy_eV_per_atom": -2.922, "structure_is_from": "the Materials Project"}], "energy_above_that_mixture_meV_per_atom": 0}, "structure": {"cell": {"a": 5.566, "c": 39.827}, "sites": [["Sr", "4d", 0, 0.5, 0.25], ["Sr", "8g", 0, 0.5, 0.0501], ["Sr", "8g", 0, 0.5, 0.1504], ["Mg", "2a", 0, 0, 0], ["Mg", "4e", 0, 0, 0.2001], ["Mg", "4e", 0, 0, 0.3999], ["W", "2b", 0, 0, 0.5], ["W", "4e", 0, 0, 0.1001], ["Mo", "4e", 0, 0, 0.2999], ["O", "4e", 0, 0, 0.0519], ["O", "4e", 0, 0, 0.1484], ["O", "4e", 0, 0, 0.2518], ["O", "4e", 0, 0, 0.348], ["O", "4e", 0, 0, 0.4518], ["O", "8h", 0.2235, 0.2947, 0], ["O", "16i", 0.2049, 0.7232, 0.1001], ["O", "16i", 0.2061, 0.7247, 0.2999]], "relaxed_in": "r²SCAN", "before_relaxation": {"source": "a calculated one from the Materials Project", "space_group": "P-1", "cell": {"a": 5.65, "b": 5.661, "c": 20.507, "alpha": 82.31, "beta": 82.1, "gamma": 89.89}, "sites": [["Sr", "2i", 0.0493, 0.549, 0.8999], ["Sr", "2i", 0.1508, 0.6513, 0.6993], ["Sr", "2i", 0.2494, 0.7489, 0.4999], ["Sr", "2i", 0.3505, 0.8509, 0.3008], ["Sr", "2i", 0.4492, 0.9489, 0.1], ["Mg", "1a", 0, 0, 0], ["Mg", "2i", 0.2, 0.2, 0.6], ["Mg", "2i", 0.4, 0.4, 0.2], ["W", "1e", 0.5, 0.5, 0], ["W", "2i", 0.1, 0.1001, 0.7999], ["Mo", "2i", 0.3, 0.2999, 0.4001], ["O", "2i", 0.0272, 0.0907, 0.3993], ["O", "2i", 0.0365, 0.0652, 0.8968], ["O", "2i", 0.0921, 0.5748, 0.3951], ["O", "2i", 0.1077, 0.6241, 0.2053], ["O", "2i", 0.1635, 0.1349, 0.7029], ["O", "2i", 0.1736, 0.1093, 0.2009], ["O", "2i", 0.2265, 0.2906, 0.9992], ["O", "2i", 0.2368, 0.2651, 0.4968], ["O", "2i", 0.2921, 0.7757, 0.9949], ["O", "2i", 0.3079, 0.8244, 0.805], ["O", "2i", 0.3631, 0.3348, 0.3035], ["O", "2i", 0.3736, 0.3094, 0.8007], ["O", "2i", 0.4273, 0.4908, 0.5991], ["O", "2i", 0.4365, 0.4652, 0.0969], ["O", "2i", 0.4923, 0.975, 0.5949]]}}, "notes_on_the_results": {"notes": ["The crystal's relaxation began in space group P-1 with 50 atoms in the primitive cell, and ended within 0.03 Å of the higher symmetry of space group I4/m.", "Through its 12 O, Sr1 shares faces with 6 Sr, 4 Mg and 4 Mo, and corners with 12 Sr. Through its 12 O, Sr2 shares faces with 6 Sr, 4 Mg and 4 W, and corners with 12 Sr. Through its 12 O, Sr3 shares faces with 6 Sr, 4 Mg, 2 W and 2 Mo, and corners with 12 Sr. Through its 6 O, Mg1 shares faces with 8 Sr, and corners with 6 W. Through its 6 O, Mg2 shares faces with 8 Sr, and corners with 1 W and 5 Mo. Through its 6 O, Mg3 shares faces with 8 Sr, and corners with 5 W and 1 Mo. Through its 6 O, each W shares faces with 8 Sr, and corners with 6 Mg. Through its 6 O, Mo shares faces with 8 Sr, and corners with 6 Mg.", "The formation energy is relative to fcc Sr (ferromagnetic in r²SCAN, unlike the real metal; the moments lower that metal by about 8 meV per Sr atom), hcp Mg, bcc W, bcc Mo and O₂ molecules.", "Another structure of this formula, one from the Materials Project in space group P-1, is level with the crystal, and has nearly the same volume.", "No moments survive from a start with parallel spins.", "Whether the band gap is direct is left open, since the calculated cell is nearly 5 copies of a smaller one, whose bands it folds together."]}, "run_times": {"relaxation_and_ground_state": ["The learned potential PET-MAD, first guess at the structure, which DFT may not use (50 atoms): 25 s on 4 vCPUs (AMD EPYC).", "r²SCAN single point, 2 runs (50 atoms): 20 s (12 k-points) and 2.2 min (16 k-points, spin-polarised) on 4 vCPUs.", "r²SCAN relaxation (50 atoms, 16 k-points, 11 steps): 2.1 min on 4 vCPUs (Intel Xeon 6975P-C).", "r²SCAN relaxation (50 atoms, 72 k-points, 2 steps): 35 s on 16 vCPUs (AMD EPYC).", "r²SCAN single point with band energies (50 atoms, 16 k-points, bands at 75 k-points): 40 s on 16 vCPUs (AMD EPYC).", "r²SCAN single point with band energies, 2 runs (50 atoms, 16 k-points): 2.0 min (bands at 59 k-points) and 2.4 min (bands at 30 k-points) on 4 vCPUs.", "r²SCAN+SOC single point with band energies (50 atoms, 12 k-points, bands at 14 k-points): 5 s on one H100 GPU.", "Together these used 58 vCPU-minutes and 5 s of an H100."]}}